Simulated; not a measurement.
{"formula": "Ca2VO4Br", "space_group": "Pbcm", "property": "electric field gradients and quadrupole couplings", "method": {"name": "r²SCAN", "program": "dft", "known_error": "In our tests on 74 crystals, 83 quadrupole couplings of various elements lay typically 10% from the measured ones, and within 25% four times in five, though small ones can be far off."}, "notes": ["The gradients are for atoms at rest. Vzz is the tensor's principal value of largest size. A coupling is the size of eQVzz/h, for the isotope's tabulated quadrupole moment Q (Stone, IAEA, INDC(NDS)-0833, 2021). A site's number counts its element's sites in the structure's order.", "The remaining notes are on the crystal's structure and ground state.", "In our tests on thirteen oxides of pentavalent V, the gap in r²SCAN was from 13% narrower than the measured one to 30% wider, and more often wider."], "caution": "Some of these results are doubtful; see the notes after them.", "values": {"sites": {"Ca1": {"Vzz_1e21_V_per_m2": 3.78, "asymmetry": 0.51, "isotope": "43Ca", "quadrupole_coupling_size_MHz": 3.73, "highest_NQR_line_MHz": 0.777}, "Ca2": {"Vzz_1e21_V_per_m2": 3.34, "asymmetry": 0.69, "isotope": "43Ca", "quadrupole_coupling_size_MHz": 3.29, "highest_NQR_line_MHz": 0.67}, "V": {"Vzz_1e21_V_per_m2": 4.35, "asymmetry": 0.04, "isotope": "51V", "quadrupole_coupling_size_MHz": 5.47, "highest_NQR_line_MHz": 1.17}, "O1": {"Vzz_1e21_V_per_m2": 1.5, "asymmetry": 0.17, "isotope": "17O", "quadrupole_coupling_size_MHz": 0.93, "highest_NQR_line_MHz": 0.277}, "O2": {"Vzz_1e21_V_per_m2": 1.66, "asymmetry": 0.49, "isotope": "17O", "quadrupole_coupling_size_MHz": 1.03, "highest_NQR_line_MHz": 0.296}, "Br": {"Vzz_1e21_V_per_m2": -6.56, "asymmetry": 0.91, "Vzz_axis": "at 82° to its shortest bond (to Ca)", "isotope": "79Br", "quadrupole_coupling_size_MHz": 49.0, "highest_NQR_line_MHz": 27.7}}}, "structure": {"cell": {"a": 6.253, "b": 7.169, "c": 11.229}, "sites": [["Ca", "4c", 0.1174, 0.25, 0], ["Ca", "4d", 0.3844, 0.5263, 0.25], ["V", "4c", 0.6196, 0.25, 0], ["O", "8e", 0.2165, 0.566, 0.0269], ["O", "8e", 0.4545, 0.2345, 0.6224], ["Br", "4d", 0.0523, 0.8533, 0.25]], "relaxed_in": "r²SCAN", "starting_structure": "a guess, made by putting other elements into another crystal's structure, and relaxing or resizing it with learned potentials"}, "ground_state": {"method": "r²SCAN", "program": "dft", "energy_above_hull_meV_per_atom": 0, "magnetic_order": "none"}, "notes_on_the_results": {"notes": ["By Löwdin's projections, Br's p orbital along the axis of Vzz holds 1.88 electrons, and the two across it 1.81 each on average. These counts move charge from anions to cations, so they compare only between sites with like neighbours, and to about 0.03 electron. In our tests an imbalance of under 0.2 electron followed the gradient poorly.", "Where the asymmetry is near 1, Vzz's sign and axis say little."]}, "run_times": {"this_property": ["r²SCAN single point with electric field gradients (32 atoms, 72 k-points): 29 s on 16 vCPUs (Intel Xeon).", "r²SCAN single point (32 atoms, 72 k-points): 33 s on 16 vCPUs (Intel Xeon).", "Together these used 17 vCPU-minutes."]}}